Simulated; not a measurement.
{"formula": "RbAg2Hg2F7", "space_group": "Immm", "property": "band gap", "method": {"name": "HSE06, without phonons or spin–orbit coupling, but for the values that name the coupling", "program": "dft", "known_error": "In our tests on 80 compounds of Cu or Ag, HSE06 missed the measured gap by 0.35 eV on average, and was usually too narrow."}, "notes": ["The change that spin–orbit coupling makes to the gap is from HSE06 made self-consistent with it.", "Coordinates of k are in the reciprocal axes of the conventional cell."], "values": {"band_gap_eV": 1.48, "gap_type": "indirect", "valence_top_at": "zone-boundary point k = (0.5, 0.5, 0)", "conduction_bottom_at": "Γ", "least_direct_gap_eV": 2.34, "least_direct_gap_at": "Γ", "band_gap_with_spin_orbit_eV": 1.44, "least_direct_gap_with_spin_orbit_eV": 2.23}, "structure": {"cell": {"a": 4.469, "b": 4.785, "c": 19.537}, "sites": [["Rb", "2a", 0, 0, 0], ["Ag", "4j", 0.5, 0, 0.2257], ["Hg", "4i", 0, 0, 0.3853], ["F", "2c", 0.5, 0.5, 0], ["F", "4i", 0, 0, 0.2652], ["F", "4j", 0.5, 0, 0.1017], ["F", "4j", 0.5, 0, 0.3793]], "relaxed_in": "r²SCAN", "starting_structure": "a calculated one from the Alexandria database"}, "ground_state": {"method": "r²SCAN", "program": "dft", "energy_above_hull_meV_per_atom": 55, "band_gap_eV": 0.11, "band_gap_with_spin_orbit_eV": 0.09, "magnetic_order": "none"}, "run_times": {"this_property": ["HSE06 single point with band energies, 2 runs (12 atoms): 6 s (25 k-points, bands at 1 k-point) and 11 s (64 k-points, bands at 2 k-points) on 16 vCPUs (AMD EPYC).", "HSE06+SOC single point with band energies (12 atoms, 25 k-points, bands at 1 k-point): 33 s on 16 vCPUs (AMD EPYC).", "Together these used 13 vCPU-minutes."]}}